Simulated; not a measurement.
{"formula": "Mg3In13", "space_group": "P4/mmm", "property": "relaxed structure and formation energy", "method": {"name": "r²SCAN", "program": "dft", "known_error": "On alloys and other crystals with few anions or none in our tests, it missed measured formation enthalpies by 0.05 eV per atom and volumes by 1.5% on average. Its competing phases and elements may have used any of our builds. Put on one zero, their energies agreed within 0.13 meV per atom in nine of ten, but about one magnetic run in fifty ended in another state."}, "notes": ["A learned potential took the relaxation's first steps, and DFT finished it. No distortion of lower symmetry was looked for, except any that an order of spins or orbitals brings, so the crystal may be unstable against one.", "The hull is built from a list of measured and predicted phases of these elements, in the same method. Most of those were relaxed by a learned potential and then loosely by DFT, which in a few left the potential's cell as it was.", "The states at the Fermi level are averaged over about 0.1 eV.", "A label such as Mg1 counts that element's sites, in the structure's order.", "The formation energy is relative to hcp Mg and tetragonal In."], "structure": {"cell": {"a": 4.598, "c": 18.764}, "sites": [["Mg", "1a", 0, 0, 0], ["Mg", "2g", 0, 0, 0.2447], ["In", "1b", 0, 0, 0.5], ["In", "1c", 0.5, 0.5, 0], ["In", "1d", 0.5, 0.5, 0.5], ["In", "2h", 0.5, 0.5, 0.2449], ["In", "4i", 0, 0.5, 0.1224], ["In", "4i", 0, 0.5, 0.368]], "relaxed_in": "r²SCAN", "before_relaxation": {"source": "a guess, made by putting other elements into another crystal's structure, and relaxing or resizing it with learned potentials", "space_group": "P4/mmm", "cell": {"a": 4.609, "c": 18.479}, "sites": [["Mg", "1a", 0, 0, 0], ["Mg", "2g", 0, 0, 0.2445], ["In", "1b", 0, 0, 0.5], ["In", "1c", 0.5, 0.5, 0], ["In", "1d", 0.5, 0.5, 0.5], ["In", "2h", 0.5, 0.5, 0.2462], ["In", "4i", 0, 0.5, 0.1227], ["In", "4i", 0, 0.5, 0.3691]]}}, "values": {"formation_energy_eV_per_atom": -0.049, "energy_above_hull_meV_per_atom": 20, "cohesive_energy_eV_per_atom": 2.32, "band_gap_eV": 0.0, "states_at_fermi_level_per_eV_per_atom": 0.38, "unenhanced_sommerfeld_coefficient_mJ_per_K2_per_mol_of_atoms": 0.89, "density_g_per_cm3": 6.55, "volume_Å3_per_atom": 24.8, "magnetic_order": "none", "dimensions_of_bonding": 3, "is_polar": false, "nearest_neighbours_Å": {"In–In": 3.25, "Mg–In": 3.25}, "neighbours": {"Mg1 and Mg2": "12 In at 3.25 to 3.26 Å [cuboctahedron]", "In1 and In3": "12 In at 3.25 to 3.38 Å [cuboctahedron]", "In2, In4 and In5": "8 In at 3.25 to 3.26 Å and 4 Mg at 3.25 Å [cuboctahedron]", "In6": "10 In (4 at 3.25, 2 at 3.26 and 4 at 3.38 Å) and 2 Mg at 3.26 Å [cuboctahedron]"}, "lowest_mixture_of_other_formulas": [{"formula": "Mg2In5", "space_group": "P4/mbm", "share_of_atoms": 0.656, "formation_energy_eV_per_atom": -0.096, "structure_is_by_analogy": true}, {"formula": "In", "space_group": "Cmce", "share_of_atoms": 0.344, "formation_energy_eV_per_atom": -0.019, "lies_below_the_elements_reference": true, "structure_is_by_analogy": true}], "energy_above_that_mixture_meV_per_atom": 20}, "notes_on_the_results": {"notes": ["Another structure of this formula, one from Alexandria in space group Amm2, lies 10 meV per atom above the crystal.", "The relaxed crystal is itself among the listed phases, one built by analogy with a form of Mg₃CdIn₁₂.", "No moments survive from a start with parallel spins."]}, "run_times": {"relaxation_and_ground_state": ["The learned potential PET-MAD, first guess at the structure, which DFT may not use (16 atoms): 15 s on 4 vCPUs (AMD EPYC).", "r²SCAN single point, 3 runs (16 atoms): from 13 s (98 k-points, light settings) to 23 s (98 k-points, spin-polarised, light settings) on 4 vCPUs (AMD EPYC), summing to 56 s.", "r²SCAN relaxation, 2 runs (16 atoms): 13 s (256 k-points, 5 steps) and 23 s (98 k-points, 11 steps) on 16 vCPUs (AMD EPYC).", "r²SCAN single point with band energies (16 atoms, 144 k-points, bands at 70 k-points): 13 s on 16 vCPUs (AMD EPYC).", "Together these used 18 vCPU-minutes."]}}